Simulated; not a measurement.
{"formula": "Rb3LaNp2Te6", "space_group": "C2/m", "property": "Bader charges", "method": {"name": "r²SCAN+rVV10, with Bader's analysis of the density", "program": "our DFT code", "known_error": "In our tests on over 100 crystals, our DFT code's and VASP's mean charges of an element differed by 0.01 e in the median, and by about 0.3 e at most, in perchlorates, where our DFT code's match a calculation with all the electrons."}, "notes": ["A Bader charge is not an oxidation state: in a salt it's usually smaller, and in an alloy it also counts how the atoms share the space.", "Our own script averages the atoms' charges, and gives any maximum of the density on a bond between two like atoms of a non-metal or metalloid to those atoms.", "The values leave out spin–orbit coupling.", "The remaining notes are on the crystal's structure and ground state.", "A partly filled 5f shell has several states in r²SCAN, and a calculation can end in one that is up to 0.1 eV per atom above the lowest, with another gap and another ranking of the magnetic orders.", "The ground state's moments on neptunium are the spins alone, without the orbital moments that spin–orbit coupling brings. The real moments on neptunium, and their order, may be quite different, or they may vanish.", "Spin–orbit coupling, which is left out, splits the 5f bands of neptunium, and may change the band gap markedly.", "With moments on an open 5f shell, the gap in r²SCAN+rVV10 was typically one to two thirds of HSE06's in our tests, both without spin–orbit coupling, which may narrow them.", "r²SCAN+rVV10 can choose the wrong magnetic order, or give one to a crystal that really has none."], "caution": "The crystal's structure or ground state is in some doubt; see the notes after the results.", "values": {"mean_charges_e": {"Rb": 0.78, "La": 1.76, "Np": 1.69, "Te": -1.25}, "mean_basin_volumes_Å3": {"Rb": 30.0, "La": 23.9, "Np": 24.3, "Te": 51.6}}, "structure": {"cell": {"a": 8.038, "b": 13.952, "c": 8.845, "beta": 107.77}, "sites": [["Rb", "2a", 0, 0, 0], ["Rb", "4g", 0, 0.335, 0], ["La", "2d", 0, 0.5, 0.5], ["Np", "4h", 0, 0.1669, 0.5], ["Te", "4i", 0.2301, 0, 0.707], ["Te", "8j", 0.2385, 0.3311, 0.708]], "relaxed_in": "r²SCAN+rVV10", "starting_structure": "a calculated one from the Alexandria database"}, "ground_state": {"method": "r²SCAN+rVV10", "program": "our DFT code", "energy_above_hull_meV_per_atom": 1, "magnetic_order": "ferromagnetic", "kind_of_order_is_decided_in_this_method": false}, "notes_on_the_results": {"notes": ["The remaining notes are on the crystal's structure and ground state.", "The magnetic order is undecided, since the states that were compared may fill their orbitals differently.", "The gap depends on the magnetic order: on the k-points of the final runs in r²SCAN+rVV10, an order with opposed spins at +2.4 meV per Np has a gap about 0.3 eV wider than the given order's."]}, "run_times": {"this_property": ["Our DFT code, r²SCAN+rVV10 single point with Bader charges (12 atoms, 96 k-points, spin-polarised): 7.0 min on 16 vCPUs (Intel Xeon)."]}}